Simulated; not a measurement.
{"series": "Light impurities in V₂AlC, between the sites", "what_changes": "the guest", "about": "These values are gathered from the members' own records, and the series may have further members that aren't given here. A pair of members is compared in the methods that have both. The methods disagree on it if two put it in opposite orders, each by more than any stated margin, and it's otherwise too close to tell if one is within that margin. Signs are counted likewise. A percentage is null where the mean size is within the margin. Agreement between methods doesn't show that they're right.", "quantities": [{"quantity": "the static solution energy from the guest's element, in eV", "methods_and_checks": ["Calculated in VASP, in an ideal crystal, at r²SCAN's structures, which began from learned potentials' searches. The other methods are single points. We found no sound measurement for this sort of guest and host, so these values are unchecked."], "members": [{"member": "H", "note": "The guest's element is taken as H₂ gas.", "r²SCAN": 0.28, "r²SCAN+rVV10": 0.24, "PBEsol": 0.08, "RPBE": 0.44}, {"member": "B", "note": "The guest's element is taken as α-rhombohedral B.", "r²SCAN": 1.82, "r²SCAN+rVV10": 1.8, "PBEsol": 1.81, "RPBE": 1.78}, {"member": "N", "note": "The guest's element is taken as N₂ gas.", "r²SCAN": -0.79, "r²SCAN+rVV10": -0.91, "PBEsol": -0.82, "RPBE": -0.24}, {"member": "O", "note": "The guest's element is taken as O₂ gas.", "r²SCAN": -3.34, "r²SCAN+rVV10": -3.45, "PBEsol": -3.18, "RPBE": -2.62}, {"member": "F", "note": "The guest's element is taken as F₂ gas.", "r²SCAN": -1.99, "r²SCAN+rVV10": -2.08, "PBEsol": -1.77, "RPBE": -1.4}, {"member": "Cl", "note": "The guest's element is taken as Cl₂ gas.", "r²SCAN": 3.23, "r²SCAN+rVV10": 3.08, "PBEsol": 2.98, "RPBE": 3.43}], "agreement": {"margin": 0.03, "all methods": {"on_each_member's_sign": {"agree": 6, "disagree": 0}, "on_each_pair's_order": {"agree": 15, "disagree": 0}}, "r²SCAN+rVV10 against r²SCAN": {"on_each_member's_sign": {"agree": 6, "disagree": 0}, "on_each_pair's_order": {"agree": 15, "disagree": 0}, "mean_difference": -0.0883, "mean_absolute_difference_as_percent_of_the_mean_size": 4.6, "mean_absolute_difference_in_changes_between_members_as_percent_of_their_mean_size": 2.0}, "PBEsol against r²SCAN": {"on_each_member's_sign": {"agree": 6, "disagree": 0}, "on_each_pair's_order": {"agree": 15, "disagree": 0}, "mean_difference": -0.0183, "mean_absolute_difference_as_percent_of_the_mean_size": 7.6, "mean_absolute_difference_in_changes_between_members_as_percent_of_their_mean_size": 7.6}, "RPBE against r²SCAN": {"on_each_member's_sign": {"agree": 6, "disagree": 0}, "on_each_pair's_order": {"agree": 15, "disagree": 0}, "mean_difference": 0.363, "mean_absolute_difference_as_percent_of_the_mean_size": 19.7, "mean_absolute_difference_in_changes_between_members_as_percent_of_their_mean_size": 12.0}}}, {"quantity": "the static migration barrier in the easiest direction, in eV", "methods_and_checks": [{"for": ["H"], "about": "Calculated in VASP, in an ideal crystal, at r²SCAN's structures, which began from learned potentials' searches. The other methods are single points. A check against measurements of hydrogen in compounds had too few cases for a verdict."}, {"for": ["B", "N", "O"], "about": "Calculated in VASP, in an ideal crystal, at r²SCAN's structures, which began from learned potentials' searches. The other methods are single points. A check against measurements of B, C, N or O in compounds had too few cases for a verdict."}, {"for": ["F", "Cl"], "about": "Calculated in VASP, in an ideal crystal, at r²SCAN's structures, which began from learned potentials' searches. The other methods are single points. We found no sound measurement for this sort of guest and host, so these values are unchecked."}], "members": [{"member": "H", "r²SCAN": 0.4, "r²SCAN+rVV10": 0.42, "PBEsol": 0.43, "RPBE": 0.35}, {"member": "B", "note": "With vacancies in equilibrium, r²SCAN has at most about 10^-7 of the guests as interstitials at 400 °C.", "r²SCAN": 0.79, "r²SCAN+rVV10": 0.81, "PBEsol": 0.79, "RPBE": 0.7}, {"member": "N", "note": "With vacancies in equilibrium, r²SCAN has at most about 10^-3 of the guests as interstitials at 400 °C. Its own record lists a doubt.", "r²SCAN": 2.04, "r²SCAN+rVV10": 2.05, "PBEsol": 1.97, "RPBE": 1.86}, {"member": "O", "note": "Its own record lists a doubt.", "r²SCAN": 2.15, "r²SCAN+rVV10": 2.17, "PBEsol": 1.97, "RPBE": 1.84}, {"member": "F", "note": "Its own record lists a doubt.", "r²SCAN": 1.54, "r²SCAN+rVV10": 1.56, "PBEsol": 1.39, "RPBE": 1.3}, {"member": "Cl", "note": "With vacancies in equilibrium, r²SCAN has at most about 10^-6 of the guests as interstitials at 400 °C. Its own record lists a doubt.", "r²SCAN": 1.89, "r²SCAN+rVV10": 1.89, "PBEsol": 1.64, "RPBE": 1.68}], "agreement": {"margin": 0.03, "all methods": {"on_each_member's_sign": {"agree": 6, "disagree": 0}, "on_each_pair's_order": {"agree": 14, "disagree": 0, "too_close_to_tell": 1}}, "r²SCAN+rVV10 against r²SCAN": {"on_each_member's_sign": {"agree": 6, "disagree": 0}, "on_each_pair's_order": {"agree": 15, "disagree": 0}, "mean_difference": 0.015, "mean_absolute_difference_as_percent_of_the_mean_size": 1.0, "mean_absolute_difference_in_changes_between_members_as_percent_of_their_mean_size": 1.0}, "PBEsol against r²SCAN": {"on_each_member's_sign": {"agree": 6, "disagree": 0}, "on_each_pair's_order": {"agree": 14, "disagree": 0, "too_close_to_tell": 1}, "mean_difference": -0.103, "mean_absolute_difference_as_percent_of_the_mean_size": 7.7, "mean_absolute_difference_in_changes_between_members_as_percent_of_their_mean_size": 15.7}, "RPBE against r²SCAN": {"on_each_member's_sign": {"agree": 6, "disagree": 0}, "on_each_pair's_order": {"agree": 14, "disagree": 0, "too_close_to_tell": 1}, "mean_difference": -0.18, "mean_absolute_difference_as_percent_of_the_mean_size": 12.3, "mean_absolute_difference_in_changes_between_members_as_percent_of_their_mean_size": 13.9}}}, {"quantity": "log₁₀ of a lone interstitial's diffusivity in m²/s, in the fastest direction at 400 °C, by transition-state theory with the guest's own vibrations", "methods_and_checks": [{"for": ["H"], "about": "Calculated in VASP, in an ideal crystal, at r²SCAN's structures, which began from learned potentials' searches. The other methods are single points. A check against measurements of hydrogen in compounds had too few cases for a verdict."}, {"for": ["B", "N", "O"], "about": "Calculated in VASP, in an ideal crystal, at r²SCAN's structures, which began from learned potentials' searches. The other methods are single points. A check against measurements of B, C, N or O in compounds had too few cases for a verdict."}, {"for": ["F", "Cl"], "about": "Calculated in VASP, in an ideal crystal, at r²SCAN's structures, which began from learned potentials' searches. The other methods are single points. We found no sound measurement for this sort of guest and host, so these values are unchecked."}], "members": [{"member": "H", "r²SCAN": -9.8, "r²SCAN+rVV10": -9.9, "PBEsol": -10.0, "RPBE": -9.4}, {"member": "B", "note": "With vacancies in equilibrium, r²SCAN has at most about 10^-7 of the guests as interstitials at 400 °C.", "r²SCAN": -12.7, "r²SCAN+rVV10": -12.9, "PBEsol": -12.7, "RPBE": -12.0}, {"member": "N", "note": "With vacancies in equilibrium, r²SCAN has at most about 10^-3 of the guests as interstitials at 400 °C. Its own record lists a doubt.", "r²SCAN": -21.1, "r²SCAN+rVV10": -21.2, "PBEsol": -20.6, "RPBE": -19.8}, {"member": "O", "note": "Its own record lists a doubt.", "r²SCAN": -22.0, "r²SCAN+rVV10": -22.2, "PBEsol": -20.6, "RPBE": -19.7}, {"member": "F", "note": "Its own record lists a doubt.", "r²SCAN": -17.8, "r²SCAN+rVV10": -18.0, "PBEsol": -16.7, "RPBE": -16.1}, {"member": "Cl", "note": "With vacancies in equilibrium, r²SCAN has at most about 10^-6 of the guests as interstitials at 400 °C. Its own record lists a doubt.", "r²SCAN": -20.3, "r²SCAN+rVV10": -20.3, "PBEsol": -18.4, "RPBE": -18.7}], "agreement": {"margin": 0.3, "all methods": {"on_each_member's_sign": {"agree": 6, "disagree": 0}, "on_each_pair's_order": {"agree": 14, "disagree": 0, "too_close_to_tell": 1}}, "r²SCAN+rVV10 against r²SCAN": {"on_each_member's_sign": {"agree": 6, "disagree": 0}, "on_each_pair's_order": {"agree": 15, "disagree": 0}, "mean_difference": -0.133, "mean_absolute_difference_as_percent_of_the_mean_size": 0.8, "mean_absolute_difference_in_changes_between_members_as_percent_of_their_mean_size": 1.6}, "PBEsol against r²SCAN": {"on_each_member's_sign": {"agree": 6, "disagree": 0}, "on_each_pair's_order": {"agree": 14, "disagree": 0, "too_close_to_tell": 1}, "mean_difference": 0.783, "mean_absolute_difference_as_percent_of_the_mean_size": 4.9, "mean_absolute_difference_in_changes_between_members_as_percent_of_their_mean_size": 17.2}, "RPBE against r²SCAN": {"on_each_member's_sign": {"agree": 6, "disagree": 0}, "on_each_pair's_order": {"agree": 14, "disagree": 0, "too_close_to_tell": 1}, "mean_difference": 1.33, "mean_absolute_difference_as_percent_of_the_mean_size": 7.7, "mean_absolute_difference_in_changes_between_members_as_percent_of_their_mean_size": 14.4}}}]}